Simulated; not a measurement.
{"formula": "MgSb2O4", "space_group": "P4_2/mbc", "property": "point defect", "of": {"defect": "Cl on O's site", "site": ["O", "8h", 0.1341, 0.4002, 0]}, "method": {"name": "HSE06 supercell at one k-point, with the atoms held where r²SCAN left them after a search in PBEsol, and corrected for its size", "program": "VASP 6.6.1, with our DFT code for the band gap and the permittivities, and pydefect 0.10.1 for the correction", "known_error": "Twenty donors' levels were 0.13 eV from measured ones on average, but the eight deeper than 0.1 eV were 0.3 off and the worst 1.2."}, "notes": ["Only the nearest neighbours are listed, so longer bonds may be left out.", "The remaining notes are on the crystal's structure and ground state.", "The gap in r²SCAN is typically 20 to 30% too narrow, by our tests."], "caution": "Some of these results are doubtful; see the notes after them.", "structure": {"cell": {"a": 8.506, "c": 5.957}, "sites": [["Mg", "4d", 0, 0.5, 0.25], ["Sb", "8h", 0.1651, 0.1751, 0], ["O", "8g", 0.1773, 0.6773, 0.25], ["O", "8h", 0.1341, 0.4002, 0]], "relaxed_in": "r²SCAN", "starting_structure": "a calculated one from the Materials Project"}, "values": {"host_band_gap_eV": 3.42, "stable_charges": null, "transition_levels": [{"charges": "+1/0", "above_valence_band_eV": null, "below_conduction_band_eV": null}, {"charges": "0/-1", "above_valence_band_eV": null, "below_conduction_band_eV": null}]}, "ground_state": {"method": "r²SCAN", "program": "our DFT code", "energy_above_hull_meV_per_atom": 0, "magnetic_order": "none"}, "notes_on_the_results": {"notes": ["Charges from +1 to −1 were calculated, in a supercell of 56 atoms whose images lie 10.4 Å apart. There, at one mean-value k-point, away from Γ, VASP relaxed ten defect structures with PBEsol, and then, with r²SCAN, the best at each charge that the defect held. A relaxation stops, often at its first step in the second functional, once it is predicted to gain under 4 meV more in the first or 8 meV in the second, and that gain is counted. One that runs out of steps may have up to 50 meV left. The size correction (after Kumagai and Oba) uses a static permittivity of 8.3 to 10.5 by axis. Of two sites it is on the one that is lowest at a charge of +1, by 0.87 eV in PBEsol. Its other charges were started only there, and on another site its levels may differ.", "VASP then ran HSE06 on four of the defect's structures and on the perfect cell, with the atoms held. Those are the states that were stable in r²SCAN or might become so, and the hybrid hasn't tested any other charge. The valence-band top is the perfect cell's highest level, moved by r²SCAN's step from its k-point to the true top, and the gap of 3.4 eV is HSE06's by our DFT code. These values leave out spin–orbit coupling, which narrows the ground state's gap by 0.02 eV.", "As the Fermi level rises through the gap, the defect's charge seems to go from +1 to 0, then −1. (+1/0) isn't settled: at a charge of 0, the study in r²SCAN, with self-interaction taken out, traps its electron, and the hybrid binds it less than that study does, and by under 0.6 eV if at all, on a structure from that study. Whatever that state's energy, the charges +1 and −1 cross 3.16 eV above the valence-band top and 0.27 eV below the conduction-band bottom, so the donor level is at least that deep. (0/−1) isn't settled: at a charge of 0, the study in r²SCAN, with self-interaction taken out, traps its electron, and the hybrid binds it less than that study does, and by under 0.6 eV if at all, on a structure from that study. The charge of −1 may not be stable at all, since the state at a charge of 0 may lie lower.", "Counting from the valence-band top, the study from r²SCAN's energies, in the same gap, has (+1/0) at 2.58 eV. That study's energy at a charge of 0 isn't plain r²SCAN's, whose self-interaction tends to spread a carrier. The trapped electron's energy is taken from its orbital, as calculated in the same structure without that carrier. Not all of that study's levels are settled.", "At a charge of +1, it has 2 Mg at 2.49 Å, 2 Sb at 2.66 to 3.00 Å and 4 O at 2.92 Å, where O had 2 Sb at 1.93 to 2.90 Å, 2 Mg at 2.06 Å and 4 O at 2.81 to 2.90 Å, and lies 0.4 Å off the site, and one Sb atom has moved 0.9 Å away from the defect's site. At a charge of −1, it has 2 Mg at 2.44 Å, 1 Sb at 2.82 Å and 2 O at 2.88 Å, where O had 1 Sb at 1.93 Å, 2 Mg at 2.06 Å and 2 O at 2.90 Å, and lies 0.3 Å off the site, and one Sb atom has moved 1.1 Å away from the defect's site.", "With self-interaction taken out, the study in r²SCAN traps an electron 0.84 eV from the conduction-band bottom, at a charge of 0. Methods can differ by half an eV or more on such a carrier, even on one structure.", "These further numbers aren't settled. A state at a charge of 0 isn't counted, since a carrier is bound less than in r²SCAN with its self-interaction taken out. If it is counted, then by HSE06's own states, at +1, 0 and −1, (+1/0) lies 0.40 eV below the conduction-band bottom, and (0/−1) lies 0.14 eV below the conduction-band bottom.", "No starting structure put a second electron into the first one's distortion, so a state with two may lie lower than any here, which would deepen its level or add one.", "HSE06 often makes so wide a gap too narrow, by a few tenths of an eV or, in the widest, by over 2 eV, so levels may lie further from one edge or both than is given, and one just inside the true gap may be missed."]}, "run_times": {"this_property": ["Our DFT code, r²SCAN single point (28 atoms, 24 k-points): 15 s on 4 vCPUs (Intel Xeon Platinum 8175M).", "Our DFT code, HSE06 single point (28 atoms, 36 k-points): 1.9 min on 16 vCPUs (AMD EPYC).", "Our DFT code, r²SCAN single point with band energies (28 atoms, 54 k-points, bands at 4 k-points): 14 s on 4 vCPUs (Intel Xeon 6975P-C).", "Our DFT code, r²SCAN DFPT Γ-point phonons, permittivity and Born charges with their ground state (28 atoms, 54 k-points, further k-points of its own for the field's response): 5.7 min on 4 vCPUs (AMD EPYC 9R45).", "pydefect, finite-size charge corrections, 15 runs: 2 to 3 s each on 4 vCPUs, summing to 34 s.", "Its runs, timed or not, include those on the perfect crystal, and the semilocal search for the defect's structures."]}}